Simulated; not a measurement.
{"material": "MgS₀.₃₁₂₅Se₀.₅₆₂₅Te₀.₁₂₅/InP on InP(110)", "family": "junctions between semiconductors of different families", "design": {"substrate": "InP", "face": "110", "first": "MgS0.3125Se0.5625Te0.125", "second": "InP"}, "junction": "MgS₀.₃₁₂₅Se₀.₅₆₂₅Te₀.₁₂₅/InP on InP(110)", "substrate": "InP", "face": "110", "method": "VASP. Each layer is strained to the substrate's lattice and relaxed in r²SCAN+rVV10. Its band edges are HSE06's, plus the shift that spin–orbit coupling gives the valence edge in r²SCAN. A superlattice of the two, relaxed in r²SCAN, lines them up. An alloy's conduction edge is the centre of its lowest unfolded valley. Its valence edge comes from the centre of its cell's three top levels, split again by the standard three-band formula, with its parents' calculated splitting under this strain and the cell's own strength of spin–orbit coupling.", "check_against_measurements": {"summary": "Against 14 measured junctions between families, the barrier for holes missed by 0.38 eV on average and by up to 0.75. Ten have germanium or its tin alloy as one side, six of them from one laboratory, and all ten steps came out too large in size. Only two join a III–V to a II–VI, and both came out about 0.2 eV too small. The other two, with silicon and copper chloride, came out 0.6 eV too small, and silicon-rich layers were left out of these rules after that was seen. Ten were measured on (001), where the offset depends on the interface's make-up, and all were calculated on (110). Barriers for electrons missed by 0.34 on average, their changes were no better than predicting none, and the gaps weren't scored.", "properties": {"barrier for holes": {"bar": "missed, with values 0.38 eV off on average against a bar of 0.34, though its error in a change is 0.17 where predicting no change has 0.49", "least_change_taken_as_resolved": "0.65 eV"}}, "failed": {"barrier for electrons": "an error in a change of 0.34 eV, against a bar of 0.17 and 0.33 for predicting no change"}}, "limits": "The atoms are at rest and the interfaces abrupt. Each layer is taken as coherent and uniform, whether or not it could be grown so. This method's gaps are mostly too small, by up to about 0.3 eV in cubic III–V compounds, 0.5 in cubic II–VI ones and 0.9 in ZnO, so it can close a narrow gap that is really open. Real interfaces between families mix and dope each other, which is left out. Against the centre of the top levels in cells of 256 atoms, in r²SCAN without spin–orbit coupling, an alloy's valence edge was mostly within 0.04 eV, but up to 0.12 too low in alloys of very unlike anions, whose highest, partly localised level lay up to 0.18 above it. The small cell also mixes the valleys, so the conduction edge can lie 0.3 eV above the cell's lowest level, and is then uncertain by about 0.1.", "definition": "A barrier is the step in energy that a carrier meets in passing from the first layer into the second, as the mean of the superlattice's two interfaces. For electrons it is the second layer's conduction edge less the first's, and for holes the first layer's valence edge less the second's.", "barriers_eV": {"HSE06": {"electrons": -0.745, "holes": -1.112}, "HSE06 with spin–orbit coupling": {"electrons": -0.745, "holes": -0.975}}, "alignment_as_calculated": "of type I, with both carriers in the second layer", "first_layer": {"material": "MgS0.3125Se0.5625Te0.125", "cell": "one special quasirandom structure of 32 atoms", "unstrained_a_by_Vegards_law_A": 5.909, "mean_strain_in_plane_percent": -0.41, "strain_along_growth_axis_percent": 0.29, "mean_tensile_stress_in_plane_GPa": -0.3, "mean_bond_lengths_A": {"Mg–S": 2.476, "Mg–Se": 2.566, "Mg–Te": 2.721}, "band_gap_eV": {"HSE06": 3.268, "HSE06 with spin–orbit coupling": 3.104}, "HSE06_valleys_above_conduction_edge_eV": {"Γ": [0.0], "X": [0.58, 0.58, 0.58], "Δ": [0.76, 0.76, 0.76], "L": [1.6, 1.61, 1.57, 1.58]}, "splitting_of_top_two_valence_bands_from_its_parents_under_this_strain_eV": 0.028, "small_cells_own_highest_level_above_the_valence_edge_eV": 0.087, "structure_before_relaxing": {"cell_A": [[8.323, 0.0, 0.0], [0.0, 11.77, 0.0], [0.0, 0.0, 8.377]], "symbols": ["Mg", "Se", "Mg", "S", "Mg", "Se", "Mg", "Se", "Mg", "S", "Mg", "Se", "Mg", "Se", "Mg", "Se", "Mg", "S", "Mg", "S", "Mg", "Se", "Mg", "S", "Mg", "Te", "Mg", "Te", "Mg", "Se", "Mg", "Se"], "positions_A": [[0.0, 0.0, 1.047], [0.0, 1.471, 3.141], [2.081, 2.942, 3.141], [2.081, 4.414, 1.047], [0.0, 0.0, 5.236], [0.0, 1.471, 7.33], [2.081, 2.942, 7.33], [2.081, 4.414, 5.236], [0.0, 5.885, 1.047], [0.0, 7.356, 3.141], [2.081, 8.828, 3.141], [2.081, 10.299, 1.047], [0.0, 5.885, 5.236], [0.0, 7.356, 7.33], [2.081, 8.828, 7.33], [2.081, 10.299, 5.236], [4.161, 0.0, 1.047], [4.161, 1.471, 3.141], [6.242, 2.942, 3.141], [6.242, 4.414, 1.047], [4.161, 0.0, 5.236], [4.161, 1.471, 7.33], [6.242, 2.942, 7.33], [6.242, 4.414, 5.236], [4.161, 5.885, 1.047], [4.161, 7.356, 3.141], [6.242, 8.828, 3.141], [6.242, 10.299, 1.047], [4.161, 5.885, 5.236], [4.161, 7.356, 7.33], [6.242, 8.828, 7.33], [6.242, 10.299, 5.236]]}, "structure_after_relaxing": {"cell_A": [[8.323, 0.0, 0.0], [0.0, 11.77, 0.0], [0.0, 0.0, 8.381]], "symbols": ["Mg", "Se", "Mg", "S", "Mg", "Se", "Mg", "Se", "Mg", "S", "Mg", "Se", "Mg", "Se", "Mg", "Se", "Mg", "S", "Mg", "S", "Mg", "Se", "Mg", "S", "Mg", "Te", "Mg", "Te", "Mg", "Se", "Mg", "Se"], "positions_A": [[0.1, 0.148, 1.036], [0.006, 1.577, 3.149], [2.139, 2.998, 3.086], [2.053, 4.379, 1.044], [0.001, 0.083, 5.24], [0.0, 1.564, 7.317], [2.077, 3.009, 7.383], [2.052, 4.373, 5.235], [-0.0, 5.805, 1.104], [0.017, 7.238, 3.145], [1.898, 8.837, 3.156], [2.077, 10.323, 1.057], [-0.051, 5.832, 5.175], [0.021, 7.256, 7.327], [2.081, 8.825, 7.331], [2.069, 10.338, 5.238], [4.053, 0.19, 1.129], [4.154, 1.581, 3.159], [6.185, 3.006, 3.14], [6.272, 4.375, 1.056], [4.16, 0.087, 5.155], [4.17, 1.551, 7.318], [6.259, 3.058, 7.344], [6.273, 4.363, 5.235], [4.163, 5.65, 0.945], [4.135, 7.262, 3.141], [6.414, 8.736, 3.251], [6.236, 10.323, 1.049], [4.218, 5.692, 5.347], [4.142, 7.263, 7.339], [6.242, 8.719, 7.223], [6.254, 10.339, 5.234]]}}, "second_layer": {"material": "InP", "cell": "four atoms", "unstrained_a_by_Vegards_law_A": 5.885, "mean_strain_in_plane_percent": 0.0, "strain_along_growth_axis_percent": -0.0, "mean_tensile_stress_in_plane_GPa": -0.0, "mean_bond_lengths_A": {"In–P": 2.548}, "band_gap_eV": {"HSE06": 1.411, "HSE06 with spin–orbit coupling": 1.384}, "HSE06_valleys_above_conduction_edge_eV": {"Γ": [0.0], "L": [0.81, 0.81, 0.81, 0.81], "X": [0.97, 0.97, 0.97], "Δ": [1.04, 1.04, 1.04]}, "r2SCAN_splitting_of_top_two_valence_bands_eV": 0.0, "structure_before_relaxing": {"cell_A": [[4.161, 0.0, 0.0], [0.0, 5.885, 0.0], [0.0, 0.0, 4.161]], "symbols": ["In", "P", "In", "P"], "positions_A": [[0.0, 0.0, 1.04], [0.0, 1.471, 3.121], [2.081, 2.942, 3.121], [2.081, 4.414, 1.04]]}, "structure_after_relaxing": {"cell_A": [[4.161, 0.0, 0.0], [0.0, 5.885, 0.0], [0.0, 0.0, 4.161]], "symbols": ["In", "P", "In", "P"], "positions_A": [[0.0, 0.0, 1.04], [0.0, 1.471, 3.121], [2.081, 2.942, 3.121], [2.081, 4.414, 1.04]]}}, "superlattice_before_relaxing": {"cell_A": [[8.323, 0.0, 0.0], [0.0, 11.77, 0.0], [0.0, 0.0, 33.406]], "symbols": ["Mg", "Se", "Mg", "S", "Mg", "Se", "Mg", "Se", "Mg", "S", "Mg", "Se", "Mg", "Se", "Mg", "Se", "Mg", "S", "Mg", "S", "Mg", "Se", "Mg", "S", "Mg", "Te", "Mg", "Te", "Mg", "Se", "Mg", "Se", "Mg", "Se", "Mg", "S", "Mg", "Se", "Mg", "Se", "Mg", "S", "Mg", "Se", "Mg", "Se", "Mg", "Se", "Mg", "S", "Mg", "S", "Mg", "Se", "Mg", "S", "Mg", "Te", "Mg", "Te", "Mg", "Se", "Mg", "Se", "In", "P", "In", "P", "In", "P", "In", "P", "In", "P", "In", "P", "In", "P", "In", "P", "In", "P", "In", "P", "In", "P", "In", "P", "In", "P", "In", "P", "In", "P", "In", "P", "In", "P", "In", "P", "In", "P", "In", "P", "In", "P", "In", "P", "In", "P", "In", "P", "In", "P", "In", "P", "In", "P", "In", "P", "In", "P", "In", "P", "In", "P", "In", "P"], "positions_A": [[0.1, 0.148, 1.036], [0.006, 1.577, 3.149], [2.139, 2.998, 3.086], [2.053, 4.379, 1.044], [0.001, 0.083, 5.24], [0.0, 1.564, 7.317], [2.077, 3.009, 7.383], [2.052, 4.373, 5.235], [8.322, 5.805, 1.104], [0.017, 7.238, 3.145], [1.898, 8.837, 3.156], [2.077, 10.323, 1.057], [8.272, 5.832, 5.175], [0.021, 7.256, 7.327], [2.081, 8.825, 7.331], [2.069, 10.338, 5.238], [4.053, 0.19, 1.129], [4.154, 1.581, 3.159], [6.185, 3.006, 3.14], [6.272, 4.375, 1.056], [4.16, 0.087, 5.155], [4.17, 1.551, 7.318], [6.259, 3.058, 7.344], [6.273, 4.363, 5.235], [4.163, 5.65, 0.945], [4.135, 7.262, 3.141], [6.414, 8.736, 3.251], [6.236, 10.323, 1.049], [4.218, 5.692, 5.347], [4.142, 7.263, 7.339], [6.242, 8.719, 7.223], [6.254, 10.339, 5.234], [0.1, 0.148, 9.416], [0.006, 1.577, 11.53], [2.139, 2.998, 11.467], [2.053, 4.379, 9.424], [0.001, 0.083, 13.62], [0.0, 1.564, 15.697], [2.077, 3.009, 15.764], [2.052, 4.373, 13.616], [8.322, 5.805, 9.485], [0.017, 7.238, 11.526], [1.898, 8.837, 11.537], [2.077, 10.323, 9.437], [8.272, 5.832, 13.556], [0.021, 7.256, 15.707], [2.081, 8.825, 15.712], [2.069, 10.338, 13.619], [4.053, 0.19, 9.509], [4.154, 1.581, 11.54], [6.185, 3.006, 11.521], [6.272, 4.375, 9.437], [4.16, 0.087, 13.536], [4.17, 1.551, 15.698], [6.259, 3.058, 15.724], [6.273, 4.363, 13.616], [4.163, 5.65, 9.325], [4.135, 7.262, 11.522], [6.414, 8.736, 11.631], [6.236, 10.323, 9.429], [4.218, 5.692, 13.728], [4.142, 7.263, 15.72], [6.242, 8.719, 15.604], [6.254, 10.339, 13.615], [0.0, 0.0, 17.801], [0.0, 1.471, 19.882], [2.081, 2.942, 19.882], [2.081, 4.414, 17.801], [0.0, 0.0, 21.963], [0.0, 1.471, 24.043], [2.081, 2.942, 24.043], [2.081, 4.414, 21.963], [0.0, 0.0, 26.124], [0.0, 1.471, 28.205], [2.081, 2.942, 28.205], [2.081, 4.414, 26.124], [0.0, 0.0, 30.285], [0.0, 1.471, 32.366], [2.081, 2.942, 32.366], [2.081, 4.414, 30.285], [0.0, 5.885, 17.801], [0.0, 7.356, 19.882], [2.081, 8.828, 19.882], [2.081, 10.299, 17.801], [0.0, 5.885, 21.963], [0.0, 7.356, 24.043], [2.081, 8.828, 24.043], [2.081, 10.299, 21.963], [0.0, 5.885, 26.124], [0.0, 7.356, 28.205], [2.081, 8.828, 28.205], [2.081, 10.299, 26.124], [0.0, 5.885, 30.285], [0.0, 7.356, 32.366], [2.081, 8.828, 32.366], [2.081, 10.299, 30.285], [4.161, 0.0, 17.801], [4.161, 1.471, 19.882], [6.242, 2.942, 19.882], [6.242, 4.414, 17.801], [4.161, 0.0, 21.963], [4.161, 1.471, 24.043], [6.242, 2.942, 24.043], [6.242, 4.414, 21.963], [4.161, 0.0, 26.124], [4.161, 1.471, 28.205], [6.242, 2.942, 28.205], [6.242, 4.414, 26.124], [4.161, 0.0, 30.285], [4.161, 1.471, 32.366], [6.242, 2.942, 32.366], [6.242, 4.414, 30.285], [4.161, 5.885, 17.801], [4.161, 7.356, 19.882], [6.242, 8.828, 19.882], [6.242, 10.299, 17.801], [4.161, 5.885, 21.963], [4.161, 7.356, 24.043], [6.242, 8.828, 24.043], [6.242, 10.299, 21.963], [4.161, 5.885, 26.124], [4.161, 7.356, 28.205], [6.242, 8.828, 28.205], [6.242, 10.299, 26.124], [4.161, 5.885, 30.285], [4.161, 7.356, 32.366], [6.242, 8.828, 32.366], [6.242, 10.299, 30.285]]}, "superlattice_after_relaxing": {"cell_A": [[8.323, 0.0, 0.0], [0.0, 11.77, 0.0], [0.0, 0.0, 33.406]], "symbols": ["Mg", "Se", "Mg", "S", "Mg", "Se", "Mg", "Se", "Mg", "S", "Mg", "Se", "Mg", "Se", "Mg", "Se", "Mg", "S", "Mg", "S", "Mg", "Se", "Mg", "S", "Mg", "Te", "Mg", "Te", "Mg", "Se", "Mg", "Se", "Mg", "Se", "Mg", "S", "Mg", "Se", "Mg", "Se", "Mg", "S", "Mg", "Se", "Mg", "Se", "Mg", "Se", "Mg", "S", "Mg", "S", "Mg", "Se", "Mg", "S", "Mg", "Te", "Mg", "Te", "Mg", "Se", "Mg", "Se", "In", "P", "In", "P", "In", "P", "In", "P", "In", "P", "In", "P", "In", "P", "In", "P", "In", "P", "In", "P", "In", "P", "In", "P", "In", "P", "In", "P", "In", "P", "In", "P", "In", "P", "In", "P", "In", "P", "In", "P", "In", "P", "In", "P", "In", "P", "In", "P", "In", "P", "In", "P", "In", "P", "In", "P", "In", "P", "In", "P", "In", "P", "In", "P"], "positions_A": [[0.119, 0.156, 1.045], [0.006, 1.54, 3.184], [2.142, 2.949, 3.096], [2.059, 4.358, 1.053], [0.006, 0.022, 5.255], [0.001, 1.514, 7.325], [2.063, 2.979, 7.386], [2.054, 4.335, 5.237], [8.32, 5.795, 1.112], [0.015, 7.19, 3.184], [1.903, 8.765, 3.179], [2.076, 10.291, 1.112], [8.271, 5.78, 5.199], [0.013, 7.213, 7.334], [2.078, 8.763, 7.324], [2.073, 10.285, 5.242], [4.047, 0.175, 1.165], [4.157, 1.542, 3.205], [6.183, 2.967, 3.169], [6.268, 4.349, 1.097], [4.152, 0.049, 5.185], [4.161, 1.52, 7.324], [6.262, 3.005, 7.339], [6.271, 4.324, 5.249], [4.169, 5.653, 0.884], [4.146, 7.209, 3.131], [6.419, 8.682, 3.281], [6.249, 10.323, 1.108], [4.22, 5.653, 5.344], [4.143, 7.218, 7.341], [6.238, 8.677, 7.241], [6.247, 10.297, 5.25], [0.097, 0.102, 9.427], [0.002, 1.548, 11.527], [2.14, 2.959, 11.461], [2.053, 4.347, 9.424], [0.001, 0.019, 13.588], [-0.013, 1.458, 15.703], [2.079, 2.922, 15.746], [2.053, 4.322, 13.617], [8.315, 5.757, 9.479], [0.017, 7.187, 11.512], [1.899, 8.777, 11.489], [2.077, 10.279, 9.411], [8.266, 5.778, 13.537], [-0.012, 7.316, 15.615], [2.074, 8.837, 15.668], [2.066, 10.296, 13.542], [4.062, 0.134, 9.487], [4.153, 1.544, 11.501], [6.178, 2.973, 11.485], [6.265, 4.339, 9.416], [4.155, 0.024, 13.46], [4.179, 1.45, 15.622], [6.252, 2.986, 15.645], [6.269, 4.317, 13.568], [4.163, 5.627, 9.339], [4.138, 7.209, 11.555], [6.418, 8.684, 11.654], [6.241, 10.27, 9.45], [4.223, 5.647, 13.775], [4.168, 7.328, 15.71], [6.243, 8.848, 15.727], [6.25, 10.305, 13.616], [-0.0, -0.055, 17.913], [0.001, 1.533, 19.888], [2.079, 3.011, 19.859], [2.084, 4.422, 17.75], [0.0, 0.058, 21.969], [0.001, 1.532, 24.045], [2.081, 3.001, 24.04], [2.08, 4.465, 21.956], [0.001, 0.058, 26.123], [-0.002, 1.505, 28.217], [2.081, 2.974, 28.2], [2.081, 4.462, 26.129], [0.0, 0.056, 30.323], [0.019, 1.534, 32.391], [2.078, 2.97, 32.259], [2.085, 4.493, 30.246], [-0.004, 5.842, 17.88], [0.001, 7.42, 19.87], [2.081, 8.901, 19.847], [2.081, 10.293, 17.718], [0.0, 5.94, 21.955], [0.001, 7.404, 24.045], [2.08, 8.882, 24.039], [2.08, 10.351, 21.952], [0.001, 5.939, 26.138], [-0.002, 7.42, 28.219], [2.08, 8.896, 28.213], [2.08, 10.357, 26.123], [0.004, 5.953, 30.311], [0.012, 7.289, 32.472], [2.079, 8.746, 32.297], [2.084, 10.349, 30.322], [4.162, -0.043, 17.872], [4.159, 1.532, 19.866], [6.243, 3.007, 19.836], [6.237, 4.416, 17.716], [4.161, 0.059, 21.959], [4.161, 1.529, 24.046], [6.243, 3.003, 24.039], [6.243, 4.461, 21.943], [4.162, 0.059, 26.135], [4.165, 1.503, 28.241], [6.243, 2.986, 28.224], [6.243, 4.461, 26.136], [4.163, 0.067, 30.367], [4.145, 1.531, 32.464], [6.248, 2.933, 32.317], [6.241, 4.482, 30.298], [4.164, 5.846, 17.936], [4.161, 7.427, 19.906], [6.242, 8.896, 19.868], [6.241, 10.299, 17.757], [4.162, 5.935, 21.971], [4.161, 7.408, 24.044], [6.243, 8.878, 24.034], [6.243, 10.354, 21.959], [4.162, 5.934, 26.121], [4.165, 7.429, 28.179], [6.244, 8.903, 28.184], [6.243, 10.361, 26.105], [4.161, 5.96, 30.249], [4.153, 7.294, 32.391], [6.247, 8.698, 32.219], [6.241, 10.346, 30.286]]}, "run_times": ["r²SCAN+rVV10 relaxation of a strained layer in VASP, 2 runs (4 to 32 atoms): 53 to 3,607 s each on 16 vCPUs (Intel Xeon).", "r²SCAN and HSE06 levels of a strained layer in VASP, 2 runs (4 to 32 atoms): 90 to 1,364 s each on 16 vCPUs (AMD EPYC, Intel Xeon).", "r²SCAN levels of a strained layer, without and with spin–orbit coupling, in VASP, 2 runs (4 to 32 atoms): 52 to 517 s each on 16 vCPUs (Intel Xeon).", "r²SCAN relaxation of the superlattice in VASP (128 atoms): 3,600 s on 60 vCPUs (AMD EPYC)."]}